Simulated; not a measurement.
{"formula": "Y12Co5Sb", "space_group": "Immm", "property": "magnetic ground state among collinear orders", "method": {"name": "r²SCAN", "program": "dft", "known_error": "On metals of V to Ni other than oxides and halides in our tests, it told rightly whether a magnet has a net moment or is an antiferromagnet in 82 of 96, made strong magnets' net moments 14% too large on average, and gave moments to 13 of 22 that have no magnetic order. Its competing phases and elements may have used any of our builds. Put on one zero, their energies agreed within 0.13 meV per atom in nine of ten, but about one magnetic run in fifty ended in another state."}, "notes": ["The moments are spins alone, and a site's is that within a sphere whose radius is about 0.4 of its atom's shortest bond.", "A label such as Y1 counts that element's sites, in the structure's order.", "The values with spin–orbit coupling rest on a further run, with no atom moved and the spins started along c. All the others leave it out.", "Plain r²SCAN's moments in the antiferromagnetic metals that we tested were about right where the measured ones are large, but 1 to 2 μB too high where those are about 2 μB or less. Plain r²SCAN also gives moments, small or large, to many metals that have no magnetic order."], "caution": "Some of these results are doubtful; see the notes after them.", "structure": {"cell": {"a": 9.442, "b": 9.561, "c": 9.92}, "sites": [["Y", "8l", 0, 0.198, 0.2104], ["Y", "8m", 0.3052, 0, 0.3131], ["Y", "8n", 0.2878, 0.1821, 0], ["Co", "2a", 0, 0, 0], ["Co", "4g", 0, 0.3822, 0], ["Co", "4j", 0.5, 0, 0.109], ["Sb", "2c", 0.5, 0.5, 0]], "relaxed_in": "r²SCAN", "starting_structure": "a calculated one from the Alexandria database"}, "values": {"magnetic_order": "antiferromagnetic", "kind_of_order_is_decided_in_this_method": false, "net_moment_μB_per_formula_unit": 0.0, "site_moments_μB": {"Y1": [0.14, -0.14], "Y2": [0.09, -0.09], "Y3": [0.04, -0.04], "Co1": [1.52, -1.52], "Co2": [0.98, -0.98], "Co3": [0.96, -0.96]}, "with_spin_orbit": {"sizes_of_spin_moments_μB": {"Co": {"from": 0.95, "to": 1.51}}}, "without_it_on_the_same_k_points": {"sizes_of_spin_moments_μB": {"Co": {"from": 0.96, "to": 1.51}}}, "list_of_orders": [{"order": "the ground state's order (spins opposed in none of the Co3–Co3 pairs at 2.16 Å, none of the Co1–Co2 pairs at 3.64 Å, none of the Co2–Co3 pairs at 4.02 Å and all of the Co1–Co3 pairs at 4.86 Å)", "energy_meV_per_magnetic_atom": -5.2}, {"order": "spins opposed in none of the Co3–Co3 pairs at 2.16 Å, none of the Co1–Co2 pairs at 3.64 Å, all of the Co2–Co3 pairs at 4.02 Å and all of the Co1–Co3 pairs at 4.86 Å", "energy_meV_per_magnetic_atom": -3.6}, {"order": "parallel spins on Co1, Co2 and Co3", "energy_meV_per_magnetic_atom": 0}, {"order": "spins opposed in all of the Co3–Co3 pairs at 2.16 Å, none of the Co1–Co2 pairs at 3.64 Å, all of the Co2–Co3 pairs at 4.02 Å and half of the Co1–Co3 pairs at 4.86 Å (0.3 to 1.5 μB on Co)", "energy_meV_per_magnetic_atom": 7.1}]}, "ground_state": {"method": "r²SCAN", "program": "dft", "energy_above_hull_meV_per_atom": 0}, "notes_on_the_results": {"notes": ["By their coarse meshes of k-points, the list's energies can be several meV off.", "The magnetic order is undecided, since the lowest states are too close to rank with confidence. One of them has a net moment of 1.1 μB per formula unit, and the values are for another. Spins are parallel out to 4.04 Å, and opposed in all of the Co1–Co3 pairs at 4.84 Å and in none of the Co1–Co2 pairs at 5.91 Å. The spins form alternating (100) layers, 4.7 Å apart.", "This is the lowest state found from 24 collinear starts. The list's distances and energies, per Co, are from rougher runs with fewer k-points, on the structure relaxed from parallel spins. With the two compared states relaxed and with the full k-points, this state lies 7.7 meV per Co below the state whose large Co spins are parallel. The list leaves out further states, from +2.6 up."]}}